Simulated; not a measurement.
{"formula": "CaY2ZrN4", "space_group": "P2/m", "property": "Bader charges", "method": {"name": "r²SCAN, with Bader's analysis of the density", "program": "our DFT code", "known_error": "In our tests on over 100 crystals, our DFT code's and VASP's mean charges of an element differed by 0.01 e in the median, and by about 0.3 e at most, in perchlorates, where our DFT code's match a calculation with all the electrons."}, "notes": ["A Bader charge is not an oxidation state: in a salt it's usually smaller, and in an alloy it also counts how the atoms share the space.", "Our own script averages the atoms' charges, and gives any maximum of the density on a bond between two like atoms of a non-metal or metalloid to those atoms.", "Electrons between the atoms, as in an electride, count as an atom's unless the density has a maximum there."], "caution": "The crystal's structure or ground state is in some doubt; see the notes after the results.", "structure": {"cell": {"a": 5.851, "b": 3.401, "c": 5.904, "beta": 108.98}, "sites": [["Ca", "1a", 0, 0, 0], ["Y", "1e", 0.5, 0.5, 0], ["Y", "1g", 0.5, 0, 0.5], ["Zr", "1f", 0, 0.5, 0.5], ["N", "2m", 0.2393, 0, 0.734], ["N", "2n", 0.2465, 0.5, 0.2709]], "relaxed_in": "r²SCAN", "starting_structure": "a calculated one from the Alexandria database"}, "values": {"mean_charges_e": {"Ca": 1.42, "Y": 1.95, "Zr": 2.28, "N": -1.9}, "mean_basin_volumes_Å3": {"Ca": 11.1, "Y": 12.8, "Zr": 11.7, "N": 15.7}}, "ground_state": {"method": "r²SCAN", "program": "our DFT code", "energy_above_hull_meV_per_atom": 80, "magnetic_order": "none"}, "notes_on_the_results": {"notes": ["The remaining notes are on the crystal's structure and ground state.", "The ground state's bands, in r²SCAN, touch or overlap only slightly, and that functional can close a real gap."]}, "run_times": {"this_property": ["Our DFT code, r²SCAN single point with Bader charges (8 atoms, 864 k-points): 11 s on 16 vCPUs (AMD EPYC)."]}}